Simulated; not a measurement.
{"formula": "Pd4Pt4Sn", "space_group": "I4/mmm", "property": "relaxed structure and formation energy", "method": {"name": "r²SCAN", "program": "dft", "known_error": "On alloys and other crystals with few anions or none in our tests, it missed measured formation enthalpies by 0.05 eV per atom and volumes by 1.5% on average. Its competing phases and elements may have used any of our builds. Put on one zero, their energies agreed within 0.13 meV per atom in nine of ten, but about one magnetic run in fifty ended in another state."}, "notes": ["A learned potential took the relaxation's first steps, and DFT finished it. No distortion of lower symmetry was looked for, except any that an order of spins or orbitals brings, so the crystal may be unstable against one.", "The values with spin–orbit coupling rest on a further run, with no atom moved. All the others leave it out.", "The hull is built from a list of measured and predicted phases of these elements, in the same method. Most of those were relaxed by a learned potential and then loosely by DFT, which in a few left the potential's cell as it was.", "In our tests the cohesive energies of 22 transition metals missed by 0.4 eV per atom on average, and a compound carries its elements' errors in proportion.", "The states at the Fermi level are averaged over about 0.1 eV.", "The formation energy is relative to fcc Pd (ferromagnetic in r²SCAN, unlike the real metal; the moments lower that metal by about 10 meV per Pd atom), fcc Pt and grey Sn.", "Our list of phases has no other structure of this formula, so none was compared.", "r²SCAN puts grey tin, the reference for Sn, about 0.1 eV per atom too far below white tin, the metal (against the real difference in Mehl et al., arXiv:2010.07168). So a metal's formation energy can be about 0.1 eV too high for each Sn atom, as our fit to measured intermetallics also finds, with a wide scatter. That changes its energy above the hull only where elemental Sn is a competing phase."], "values": {"formation_energy_eV_per_atom": -0.242, "energy_above_hull_meV_per_atom": 0, "cohesive_energy_eV_per_atom": 4.95, "band_gap_eV": 0.0, "states_at_fermi_level_per_eV_per_atom": 1.02, "unenhanced_sommerfeld_coefficient_mJ_per_K2_per_mol_of_atoms": 2.41, "density_g_per_cm3": 15.8, "volume_Å3_per_atom": 15.47, "magnetic_order": "none", "formation_energy_with_spin_orbit_eV_per_atom": -0.238, "band_gap_with_spin_orbit_eV": 0.0, "states_at_fermi_level_with_spin_orbit_per_eV_per_atom": 0.95, "dimensions_of_bonding": 3, "is_polar": false, "nearest_neighbours_Å": {"Pt–Pt": 2.78, "Pd–Sn": 2.79}, "neighbours": {"Pd": "2 Sn at 2.79 Å, 4 Pd (2 at 2.79 and 2 at 2.80 Å) and 6 Pt at 2.80 Å [cuboctahedron]", "Pt": "5 Pt at 2.78 Å, 6 Pd at 2.80 Å and 1 Sn at 2.81 Å [cuboctahedron]", "Sn": "8 Pd at 2.79 Å and 4 Pt at 2.81 Å [cuboctahedron]"}, "shortest_distances_of_other_pairs_Å": {"Sn–Sn": 3.95}, "lowest_mixture_of_other_formulas": [{"formula": "Pd4Pt2Sn", "space_group": "C2/m", "share_of_atoms": 0.622, "formation_energy_eV_per_atom": -0.308, "structure_is_from": "Alexandria"}, {"formula": "Pd2Pt6Sn", "space_group": "P4_2/mnm", "share_of_atoms": 0.2, "formation_energy_eV_per_atom": -0.215, "structure_is_from": "Alexandria"}, {"formula": "PdPt3", "space_group": "Cmmm", "share_of_atoms": 0.178, "formation_energy_eV_per_atom": -0.03, "structure_is_from": "Alexandria"}], "energy_above_that_mixture_meV_per_atom": -3}, "structure": {"cell": {"a": 8.402, "c": 3.945}, "sites": [["Pd", "8h", 0.3338, 0.3338, 0], ["Pt", "8i", 0.3346, 0, 0], ["Sn", "2a", 0, 0, 0]], "relaxed_in": "r²SCAN", "before_relaxation": {"source": "a calculated one from the Alexandria database", "space_group": "I4/mmm", "cell": {"a": 8.477, "c": 3.978}, "sites": [["Pd", "8h", 0.3335, 0.3335, 0], ["Pt", "8i", 0.3349, 0, 0], ["Sn", "2a", 0, 0, 0]]}}, "notes_on_the_results": {"notes": ["The relaxed crystal is itself among the listed phases, one from Alexandria.", "No lower state came from starting with parallel or opposed spins."]}, "run_times": {"relaxation_and_ground_state": ["The learned potential PET-MAD, first guess at the structure, which DFT may not use (9 atoms): 19 s on 4 vCPUs (Intel Xeon).", "r²SCAN single point, 9 runs (9 atoms): from 10 s (81 k-points, spin-polarised) to 36 s (320 k-points, spin-polarised, light settings) on 4 vCPUs (AMD EPYC), summing to 2.7 min.", "r²SCAN single point, 8 runs (spin-polarised, light settings): from 10 s (9 atoms, 320 k-points) to 17 s (18 atoms, 160 k-points) on 16 vCPUs, summing to 1.8 min.", "r²SCAN relaxation (9 atoms, 320 k-points, 5 steps): 17 s on 4 vCPUs (AMD EPYC).", "r²SCAN relaxation (9 atoms, 648 k-points, 5 steps): 12 s on 16 vCPUs (AMD EPYC).", "r²SCAN single point with band energies (9 atoms, 320 k-points, bands at 150 k-points): 24 s on 4 vCPUs (AMD EPYC).", "r²SCAN single point with density of states (9 atoms, 192 k-points, 1,536-point k-mesh for the density of states): 20 s on 4 vCPUs (AMD EPYC).", "r²SCAN+SOC single point with density of states (9 atoms, 192 k-points, 1,536-point k-mesh for the density of states): 28 s on 16 vCPUs (AMD EPYC).", "Together these used 55 vCPU-minutes."]}}